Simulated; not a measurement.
{"formula": "Ca3Sn2O7", "space_group": "Cmcm", "property": "spin–orbit splittings at the band edges", "method": {"name": "r²SCAN with spin–orbit coupling", "program": "dft", "known_error": "In our tests on 11 semiconductors with no atom heavier than tellurium, r²SCAN's split-off energies were typically 5% under the measured ones (in Carrier and Wei, arXiv:cond-mat/0403409), while its gaps are usually too narrow, and its spin splittings have had only one test against measurement (Sakano et al., arXiv:1205.3005)."}, "notes": ["The bands, and so the gap, were made self-consistent with spin–orbit coupling, with no atom moved.", "The crystal has an inversion, which with time reversal keeps every level twofold, so no band's spins are split.", "The remaining notes are on the crystal's structure and ground state.", "The gap in r²SCAN is typically 20 to 30% too narrow, by our tests."], "values": {"r²SCAN_gap_without_the_coupling_eV": 3.33, "r²SCAN_gap_with_the_coupling_eV": 3.34, "valence_top_at": "Γ", "conduction_bottom_at": "Γ", "valence_spin_splitting_meV": 0, "valence_spin_splitting_coefficient_α_eV_Å": 0, "conduction_spin_splitting_meV": 0, "conduction_spin_splitting_coefficient_α_eV_Å": 0}, "structure": {"cell": {"a": 19.688, "b": 5.682, "c": 5.629}, "sites": [["Ca", "4c", 0, 0.2271, 0.25], ["Ca", "8g", 0.1911, 0.2401, 0.25], ["Sn", "8g", 0.1005, 0.7465, 0.25], ["O", "4c", 0, 0.6396, 0.25], ["O", "8e", 0.0765, 0, 0], ["O", "8e", 0.3753, 0, 0], ["O", "8g", 0.2002, 0.8415, 0.25]], "relaxed_in": "r²SCAN", "starting_structure": "a guess, made by putting other elements into another crystal's structure, and relaxing or resizing it with learned potentials"}, "ground_state": {"method": "r²SCAN", "program": "dft", "energy_above_hull_meV_per_atom": 58, "magnetic_order": "none"}, "notes_on_the_results": {"notes": ["Without the coupling, neither edge is a threefold level that lies clear of the other bands, so no split-off energy is given.", "The remaining notes are on the crystal's structure and ground state.", "Another structure of this formula, one from the Materials Project in space group Cmc2_1, lies 33 meV per atom below the crystal."]}, "run_times": {"this_property": ["r²SCAN+SOC single point with band energies (24 atoms, 32 k-points, with a search for the band edges over many further k-points): 28 s on 16 vCPUs (AMD EPYC)."]}}